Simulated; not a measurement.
{"formula": "CuAu3Te2", "space_group": "R-3m", "property": "large polarons", "method": {"name": "r²SCAN+rVV10, by Fröhlich's model and Feynman's solution of it, from the band masses, the Born charges and the vibrations at Γ, with the response to a field in r²SCAN", "program": "dft", "known_error": "In our tests on six simple semiconductors and halides, the electrons' coupling lay within 20% of the value that follows from measurements in five (listed by Devreese, arXiv:cond-mat/0004497) and was half of it in CuCl (whose measured phonon we took from memory), and holes, edges of d or f bands and compounds of Pb, Bi or Po weren't tested."}, "notes": ["Spin–orbit coupling is left out. Where an edge is made of the levels of Au or Te, other than s levels, it can change that carrier's mass severalfold, and the other values change with the mass.", "Masses are in electron masses, at the polar phonons' energy from each band edge, and α is the Fröhlich coupling. The model leaves out short-range forces, which can trap a carrier whatever its α.", "Here k is in the reciprocal vectors of the cell that is given.", "The remaining notes are on the crystal's structure and ground state.", "r²SCAN+rVV10 puts Cu's and Ag's filled d levels too high, so such a compound's gap is typically 0.6 to 1.1 eV too narrow, and can close.", "With spin–orbit coupling a gap in r²SCAN+rVV10 is usually too narrow, so it needn't be nearer the real one than the gap without."], "caution": "Some of these results are doubtful; see the notes after them.", "structure": {"cell": {"a": 7.945, "c": 8.833}, "sites": [["Cu", "3a", 0, 0, 0], ["Au", "9d", 0.5, 0, 0.5], ["Te", "6c", 0, 0, 0.3023]], "relaxed_in": "r²SCAN+rVV10", "starting_structure": "a calculated one from the Open Quantum Materials Database"}, "values": {"electron_frohlich_coupling": null, "electron_polaron_binding_meV": null, "electron_polaron_mass_m_e": null, "hole_frohlich_coupling": null, "hole_polaron_binding_meV": null, "hole_polaron_mass_m_e": null, "mean_longitudinal_polar_phonon_meV": null}, "ground_state": {"method": "r²SCAN+rVV10", "program": "dft", "energy_above_hull_meV_per_atom": 88, "magnetic_order": "none"}, "notes_on_the_results": {"notes": ["A vibration at Γ is too near zero to tell whether the crystal would distort. It lies at 17i cm⁻¹, and its kinetic energy is 81% Au and 11% Cu.", "ε∞ is 11.56. What follows is for the undistorted crystal, and leaves out any vibration that stays imaginary with the long wave's own field. By the others, 1/ε∞ − 1/ε₀, as a mean over directions, is 0.00582. The longitudinal polar modes that screen most lie between 8 and 25 meV. One mean stands for them only roughly. Of all this, only ε∞ counts as a value.", "Electrons, at Γ: the conductivity mass is 0.21, and α uses ⟨√m⟩² = 0.28, over 2 bands. Summed over the polar modes, α is 0.11, and with a mean phonon of 12 meV the length √(ħ/2mω) is 33.1 Å. The polaron is bound by 1.3 meV, and its mass is 0.22. By direction and band, the masses run from about 0.084 to 1.7 or more, so one mass stands for them only roughly. None of these numbers for the electrons counts as a value, since the crystal may distort.", "Holes, at the zone-boundary point k = (0.5, 0, 0.5): the conductivity mass is 0.62, and α uses ⟨√m⟩² = 0.77. Summed over the polar modes, α is 0.16, and with a mean phonon of 13 meV the length √(ħ/2mω) is 19.4 Å. The polaron is bound by 2.0 meV, and its mass is 0.64. With the band's anisotropy, the coupling is taken to add to the polaron's mass as α = 0.24 would in a round band. By direction and band, the masses run from about 0.31 to 5.1 or more, so one mass stands for them only roughly. None of these numbers for the holes counts as a value, since the crystal may distort.", "With so narrow a calculated gap, ε∞ and a light band's mass can be far off, and the polarons' values with them."]}, "run_times": {"this_property": ["r²SCAN+rVV10 finite-difference Γ-point phonons with their ground state, 2 runs (6 atoms): 48 s (175 k-points) and 2.5 min (9×9×9 k-mesh) on 16 vCPUs (Intel Xeon).", "r²SCAN DFPT permittivity and Born charges with their ground state (6 atoms, 175 k-points, 648-point k-mesh for the density and further k-points of its own for the field's response): 93 s on 4 vCPUs (Intel Xeon 6975P-C).", "r²SCAN+rVV10 single point with band energies, 2 runs (6 atoms, 54 k-points): 15 s (bands at 56 k-points) and 21 s (bands at 98 k-points) on 4 vCPUs (Intel Xeon).", "Together these used 62 vCPU-minutes."]}}